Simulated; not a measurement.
{"series": "added HF, on bare Si₀.₅Ge₀.₅(100), with buckled dimers (p(2×2))", "what_changes": "the coverage", "about": "These values are gathered from the members' own records, and the series may have further members that aren't given here. A pair of members is compared in the methods that have both. The methods disagree on it if two put it in opposite orders, each by more than any stated margin, and it's otherwise too close to tell if one is within that margin. Signs are counted likewise. A percentage is null where the mean size is within the margin. Agreement between methods doesn't show that they're right.", "quantities": [{"quantity": "the mean energy of HF(g) → HF(surface, split or whole), in eV", "methods_and_checks": ["r²SCAN+rVV10, on the lowest structures that a search on learned potentials and DFT's relaxations found. A mean or a change counts from the starting surface. RPBE, rev-vdW-DF2 and HSE06 are single points on the r²SCAN+rVV10 structures and lattice, and of those only rev-vdW-DF2 has dispersion. The cell keeps the untreated lattice, so a modified layer can be strained. Energies have no zero-point, thermal or spin–orbit terms, and none is a barrier. Against measurements, r²SCAN+rVV10 overbound atoms on metals by a mean 12% of their bonds (28% for halogens), where RPBE erred by 5%, and its shifts of levels were off by 38%. Both missed our marks. No binding energy was checked on a semiconductor."], "members": [{"member": "0.8 per nm², or 1/8 for each (1×1) cell of the unreconstructed face", "note": "The added atoms lie on the surface, and break none of its back bonds. Still whole: 0 of the 1 HF.", "r²SCAN+rVV10": -2.64, "RPBE": -1.98, "rev-vdW-DF2": -2.24, "HSE06": -2.44}, {"member": "1.6 per nm², or 1/4 for each (1×1) cell of the unreconstructed face", "note": "The added atoms lie on the surface, and break none of its back bonds. Still whole: 0 of the 2 HF.", "r²SCAN+rVV10": -2.69, "RPBE": -2.08, "rev-vdW-DF2": -2.36, "HSE06": -2.48}, {"member": "3.3 per nm², or 1/2 for each (1×1) cell of the unreconstructed face", "note": "The added atoms lie on the surface, and break none of its back bonds. Still whole: 0 of the 4 HF.", "r²SCAN+rVV10": -2.74, "RPBE": -2.06, "rev-vdW-DF2": -2.33, "HSE06": -2.54}, {"member": "4.9 per nm², or 3/4 for each (1×1) cell of the unreconstructed face", "note": "Back bonds broken in the cell: 5. Added atoms that lie beneath a neighbour: 0. Atoms other than H, N, O, S and halogens that lie over 1.2 Å from the starting places that they best match: 1 Ge (up to 4.2 Å) and 1 Si (up to 5.5 Å; 1 lifted by over 1.5 Å, and at most 2.7). Still whole: 0 of the 6 HF. New bonds among the surface's own atoms: 2 Ge–Ge and 1 Ge–Si.", "r²SCAN+rVV10": -2.41, "RPBE": -1.81, "rev-vdW-DF2": -2.07, "HSE06": -2.2}, {"member": "6.5 per nm², or 1 for each (1×1) cell of the unreconstructed face", "note": "Back bonds broken in the cell: 7. Added atoms that lie beneath a neighbour: 0. Atoms other than H, N, O, S and halogens that lie over 1.2 Å from the starting places that they best match: 1 Ge (up to 4.1 Å) and 2 Si (up to 5.9 Å; 2 lifted by over 1.5 Å, and at most 3.3). Still whole: 0 of the 8 HF. New bonds among the surface's own atoms: 2 Ge–Ge and 1 Ge–Si.", "r²SCAN+rVV10": -2.21, "RPBE": -1.66, "rev-vdW-DF2": -1.91, "HSE06": -2.0}], "agreement": {"margin": 0.03, "all methods": {"on_each_member's_sign": {"agree": 5, "disagree": 0}, "on_each_pair's_order": {"agree": 9, "disagree": 0, "too_close_to_tell": 1}}, "RPBE against r²SCAN+rVV10": {"on_each_member's_sign": {"agree": 5, "disagree": 0}, "on_each_pair's_order": {"agree": 9, "disagree": 0, "too_close_to_tell": 1}, "mean_difference": 0.62, "mean_absolute_difference_as_percent_of_the_mean_size": 24.4, "mean_absolute_difference_in_changes_between_members_as_percent_of_their_mean_size": 23.9}, "rev-vdW-DF2 against r²SCAN+rVV10": {"on_each_member's_sign": {"agree": 5, "disagree": 0}, "on_each_pair's_order": {"agree": 9, "disagree": 0, "too_close_to_tell": 1}, "mean_difference": 0.356, "mean_absolute_difference_as_percent_of_the_mean_size": 14.0, "mean_absolute_difference_in_changes_between_members_as_percent_of_their_mean_size": 21.6}, "HSE06 against r²SCAN+rVV10": {"on_each_member's_sign": {"agree": 5, "disagree": 0}, "on_each_pair's_order": {"agree": 10, "disagree": 0}, "mean_difference": 0.206, "mean_absolute_difference_as_percent_of_the_mean_size": 8.1, "mean_absolute_difference_in_changes_between_members_as_percent_of_their_mean_size": 2.2}}}, {"quantity": "the rise of the vacuum level over the slab's inside, in eV", "methods_and_checks": [{"for": ["0.8 per nm², or 1/8 for each (1×1) cell of the unreconstructed face", "1.6 per nm², or 1/4 for each (1×1) cell of the unreconstructed face", "3.3 per nm², or 1/2 for each (1×1) cell of the unreconstructed face"], "about": "r²SCAN+rVV10, on the lowest structures that a search on learned potentials and DFT's relaxations found. A mean or a change counts from the starting surface. RPBE, rev-vdW-DF2 and HSE06 are single points on the r²SCAN+rVV10 structures and lattice, and of those only rev-vdW-DF2 has dispersion. The cell keeps the untreated lattice, so a modified layer can be strained. Energies have no zero-point, thermal or spin–orbit terms, and none is a barrier. Against measurements, r²SCAN+rVV10 overbound atoms on metals by a mean 12% of their bonds (28% for halogens), where RPBE erred by 5%, and its shifts of levels were off by 38%. Both missed our marks. No binding energy was checked on a semiconductor."}, {"for": ["4.9 per nm², or 3/4 for each (1×1) cell of the unreconstructed face", "6.5 per nm², or 1 for each (1×1) cell of the unreconstructed face"], "about": "r²SCAN+rVV10, on the lowest structures that a search on learned potentials and DFT's relaxations found. A mean or a change counts from the starting surface. RPBE, rev-vdW-DF2 and HSE06 are single points on the r²SCAN+rVV10 structures and lattice, and of those only rev-vdW-DF2 has dispersion. The cell keeps the untreated lattice, so a modified layer can be strained. Energies have no zero-point, thermal or spin–orbit terms, and none is a barrier. Against measurements, r²SCAN+rVV10 overbound atoms on metals by a mean 12% of their bonds (28% for halogens), where RPBE erred by 5%, and its shifts of levels were off by 38%. Both missed our marks. No binding energy was checked on a semiconductor. A rebuilt layer's shift of levels depends on the structure that its search ended in, which all the methods share. In 76 such layers a second search moved it by a mean 22% (0.24 eV) in r²SCAN+rVV10, and by up to 2 eV, with a change of sign. It moved 78 plain overlayers' shifts by a mean 4%, and seven of those by 0.05 to 0.5 eV."}], "members": [{"member": "0.8 per nm², or 1/8 for each (1×1) cell of the unreconstructed face", "r²SCAN+rVV10": 0.09, "RPBE": 0.11, "rev-vdW-DF2": 0.11, "HSE06": 0.12}, {"member": "1.6 per nm², or 1/4 for each (1×1) cell of the unreconstructed face", "r²SCAN+rVV10": 0.34, "RPBE": 0.36, "rev-vdW-DF2": 0.38, "HSE06": 0.37}, {"member": "3.3 per nm², or 1/2 for each (1×1) cell of the unreconstructed face", "r²SCAN+rVV10": 0.38, "RPBE": 0.47, "rev-vdW-DF2": 0.49, "HSE06": 0.49}, {"member": "4.9 per nm², or 3/4 for each (1×1) cell of the unreconstructed face", "r²SCAN+rVV10": 0.42, "RPBE": 0.51, "rev-vdW-DF2": 0.53, "HSE06": 0.53}, {"member": "6.5 per nm², or 1 for each (1×1) cell of the unreconstructed face", "r²SCAN+rVV10": 0.53, "RPBE": 0.62, "rev-vdW-DF2": 0.64, "HSE06": 0.65}], "agreement": {"margin": 0.03, "all methods": {"on_each_member's_sign": {"agree": 5, "disagree": 0}, "on_each_pair's_order": {"agree": 10, "disagree": 0}}, "RPBE against r²SCAN+rVV10": {"on_each_member's_sign": {"agree": 5, "disagree": 0}, "on_each_pair's_order": {"agree": 10, "disagree": 0}, "mean_difference": 0.062, "mean_absolute_difference_as_percent_of_the_mean_size": 17.6, "mean_absolute_difference_in_changes_between_members_as_percent_of_their_mean_size": 21.9}, "rev-vdW-DF2 against r²SCAN+rVV10": {"on_each_member's_sign": {"agree": 5, "disagree": 0}, "on_each_pair's_order": {"agree": 10, "disagree": 0}, "mean_difference": 0.078, "mean_absolute_difference_as_percent_of_the_mean_size": 22.2, "mean_absolute_difference_in_changes_between_members_as_percent_of_their_mean_size": 26.0}, "HSE06 against r²SCAN+rVV10": {"on_each_member's_sign": {"agree": 5, "disagree": 0}, "on_each_pair's_order": {"agree": 10, "disagree": 0}, "mean_difference": 0.08, "mean_absolute_difference_as_percent_of_the_mean_size": 22.7, "mean_absolute_difference_in_changes_between_members_as_percent_of_their_mean_size": 27.1}}}, {"quantity": "the energy to take off SiF(g), in eV", "methods_and_checks": ["r²SCAN+rVV10. Each value is one local removal from the lowest structure that a search found, with ligands from within 5 Å. What stays behind was only relaxed, so a value is an upper bound, and can jump by several eV between members with the atom that was within reach and how well its hole heals. All the methods share those structures, so their agreement doesn't make such a jump a trend in etching. None has been checked against a measurement. RPBE, rev-vdW-DF2 and HSE06 are single points on the r²SCAN+rVV10 structures and lattice, and of those only rev-vdW-DF2 has dispersion. The cell keeps the untreated lattice, so a modified layer can be strained. Energies have no zero-point, thermal or spin–orbit terms, and none is a barrier."], "members": [{"member": "0.8 per nm², or 1/8 for each (1×1) cell of the unreconstructed face", "note": "Bonds cut: 3 Ge–Si. It had 1 of its 1 ligand already. With the rest in its lowest known form it would be 5.15 eV in r²SCAN+rVV10.", "r²SCAN+rVV10": 5.64, "RPBE": 4.51, "rev-vdW-DF2": 4.88, "HSE06": 5.5}, {"member": "1.6 per nm², or 1/4 for each (1×1) cell of the unreconstructed face", "note": "Bonds cut: 3 Ge–Si. It had 1 of its 1 ligand already. Its own record lists a doubt.", "r²SCAN+rVV10": 4.87, "RPBE": 3.79, "rev-vdW-DF2": 4.2, "HSE06": 4.66}, {"member": "3.3 per nm², or 1/2 for each (1×1) cell of the unreconstructed face", "note": "Bonds cut: 3 Ge–Si. It had 1 of its 1 ligand already.", "r²SCAN+rVV10": 5.71, "RPBE": 4.54, "rev-vdW-DF2": 5.03, "HSE06": 5.52}], "agreement": {"margin": 0.03, "all methods": {"on_each_member's_sign": {"agree": 3, "disagree": 0}, "on_each_pair's_order": {"agree": 2, "disagree": 0, "too_close_to_tell": 1}}, "RPBE against r²SCAN+rVV10": {"on_each_member's_sign": {"agree": 3, "disagree": 0}, "on_each_pair's_order": {"agree": 2, "disagree": 0, "too_close_to_tell": 1}, "mean_difference": -1.13, "mean_absolute_difference_as_percent_of_the_mean_size": 20.8, "mean_absolute_difference_in_changes_between_members_as_percent_of_their_mean_size": 10.7}, "rev-vdW-DF2 against r²SCAN+rVV10": {"on_each_member's_sign": {"agree": 3, "disagree": 0}, "on_each_pair's_order": {"agree": 3, "disagree": 0}, "mean_difference": -0.703, "mean_absolute_difference_as_percent_of_the_mean_size": 13.0, "mean_absolute_difference_in_changes_between_members_as_percent_of_their_mean_size": 10.7}, "HSE06 against r²SCAN+rVV10": {"on_each_member's_sign": {"agree": 3, "disagree": 0}, "on_each_pair's_order": {"agree": 2, "disagree": 0, "too_close_to_tell": 1}, "mean_difference": -0.18, "mean_absolute_difference_as_percent_of_the_mean_size": 3.3, "mean_absolute_difference_in_changes_between_members_as_percent_of_their_mean_size": 8.3}}}, {"quantity": "the energy to take off GeH(g), in eV", "methods_and_checks": ["r²SCAN+rVV10. Each value is one local removal from the lowest structure that a search found, with ligands from within 5 Å. What stays behind was only relaxed, so a value is an upper bound, and can jump by several eV between members with the atom that was within reach and how well its hole heals. All the methods share those structures, so their agreement doesn't make such a jump a trend in etching. None has been checked against a measurement. RPBE, rev-vdW-DF2 and HSE06 are single points on the r²SCAN+rVV10 structures and lattice, and of those only rev-vdW-DF2 has dispersion. The cell keeps the untreated lattice, so a modified layer can be strained. Energies have no zero-point, thermal or spin–orbit terms, and none is a barrier."], "members": [{"member": "0.8 per nm², or 1/8 for each (1×1) cell of the unreconstructed face", "note": "Bonds cut: 2 Ge–Ge, 2 Ge–Si and 1 Ge–H. It had none of its 1 ligand, and took 1 from other atoms.", "r²SCAN+rVV10": 5.61, "RPBE": 4.57, "rev-vdW-DF2": 5.02, "HSE06": 5.42}, {"member": "3.3 per nm², or 1/2 for each (1×1) cell of the unreconstructed face", "note": "Bonds cut: 2 Ge–Ge and 1 Ge–Si. It had 1 of its 1 ligand already.", "r²SCAN+rVV10": 5.85, "RPBE": 4.67, "rev-vdW-DF2": 5.21, "HSE06": 5.71}, {"member": "4.9 per nm², or 3/4 for each (1×1) cell of the unreconstructed face", "note": "Bonds cut: 3 Ge–Ge. It had 1 of its 1 ligand already.", "r²SCAN+rVV10": 4.72, "RPBE": 3.61, "rev-vdW-DF2": 4.25, "HSE06": 4.44}, {"member": "6.5 per nm², or 1 for each (1×1) cell of the unreconstructed face", "note": "Bonds cut: 3 Ge–Ge, 1 Ge–Si and 1 Si–H. It had none of its 1 ligand, and took 1 from other atoms.", "r²SCAN+rVV10": 4.38, "RPBE": 3.51, "rev-vdW-DF2": 4.14, "HSE06": 4.05}], "agreement": {"margin": 0.03, "all methods": {"on_each_member's_sign": {"agree": 4, "disagree": 0}, "on_each_pair's_order": {"agree": 6, "disagree": 0}}, "RPBE against r²SCAN+rVV10": {"on_each_member's_sign": {"agree": 4, "disagree": 0}, "on_each_pair's_order": {"agree": 6, "disagree": 0}, "mean_difference": -1.05, "mean_absolute_difference_as_percent_of_the_mean_size": 20.4, "mean_absolute_difference_in_changes_between_members_as_percent_of_their_mean_size": 18.9}, "rev-vdW-DF2 against r²SCAN+rVV10": {"on_each_member's_sign": {"agree": 4, "disagree": 0}, "on_each_pair's_order": {"agree": 6, "disagree": 0}, "mean_difference": -0.485, "mean_absolute_difference_as_percent_of_the_mean_size": 9.4, "mean_absolute_difference_in_changes_between_members_as_percent_of_their_mean_size": 24.9}, "HSE06 against r²SCAN+rVV10": {"on_each_member's_sign": {"agree": 4, "disagree": 0}, "on_each_pair's_order": {"agree": 6, "disagree": 0}, "mean_difference": -0.235, "mean_absolute_difference_as_percent_of_the_mean_size": 4.6, "mean_absolute_difference_in_changes_between_members_as_percent_of_their_mean_size": 12.5}}}, {"quantity": "the mean energy of HF(g) → HF(surface, split or whole), with the RPA, in eV", "methods_and_checks": ["r²SCAN+rVV10, as for the other mean energy. The RPA is exact exchange and the random-phase approximation's correlation on PBEsol's orbitals, in the DFT code, as single points without spin on the r²SCAN+rVV10 structures, and rSE adds renormalised single excitations. The slabs have one shifted k-point, or 2×2 where that needed a large correction, and 10 Å or more of vacuum, and the response a cutoff of 200 eV, with the DFT code's own corrections for the mesh and that cutoff. A 2×2 mesh moved three such energies by at most 2%, and six with large corrections by 1 to 22% (about 0.02 eV at most). 400 eV moved three on Si(100) by about 1%. These values haven't been checked against measurements."], "members": [{"member": "0.8 per nm², or 1/8 for each (1×1) cell of the unreconstructed face", "r²SCAN+rVV10": -2.64, "RPA": -2.45, "RPA+rSE": -2.71}, {"member": "1.6 per nm², or 1/4 for each (1×1) cell of the unreconstructed face", "r²SCAN+rVV10": -2.69, "RPA": -2.5, "RPA+rSE": -2.77}, {"member": "3.3 per nm², or 1/2 for each (1×1) cell of the unreconstructed face", "r²SCAN+rVV10": -2.74, "RPA": -2.53, "RPA+rSE": -2.78}, {"member": "4.9 per nm², or 3/4 for each (1×1) cell of the unreconstructed face", "r²SCAN+rVV10": -2.41, "RPA": -2.23, "RPA+rSE": -2.45}, {"member": "6.5 per nm², or 1 for each (1×1) cell of the unreconstructed face", "r²SCAN+rVV10": -2.21, "RPA": -2.04, "RPA+rSE": -2.24}], "agreement": {"margin": 0.03, "all methods": {"on_each_member's_sign": {"agree": 5, "disagree": 0}, "on_each_pair's_order": {"agree": 9, "disagree": 0, "too_close_to_tell": 1}}, "RPA against r²SCAN+rVV10": {"on_each_member's_sign": {"agree": 5, "disagree": 0}, "on_each_pair's_order": {"agree": 9, "disagree": 0, "too_close_to_tell": 1}, "mean_difference": 0.188, "mean_absolute_difference_as_percent_of_the_mean_size": 7.4, "mean_absolute_difference_in_changes_between_members_as_percent_of_their_mean_size": 6.7}, "RPA+rSE against r²SCAN+rVV10": {"on_each_member's_sign": {"agree": 5, "disagree": 0}, "on_each_pair's_order": {"agree": 9, "disagree": 0, "too_close_to_tell": 1}, "mean_difference": -0.052, "mean_absolute_difference_as_percent_of_the_mean_size": 2.0, "mean_absolute_difference_in_changes_between_members_as_percent_of_their_mean_size": 9.7}}}, {"quantity": "the energy to take off GeF₄(g), in eV", "methods_and_checks": ["r²SCAN+rVV10. Each value is one local removal from the lowest structure that a search found, with ligands from within 5 Å. What stays behind was only relaxed, so a value is an upper bound, and can jump by several eV between members with the atom that was within reach and how well its hole heals. All the methods share those structures, so their agreement doesn't make such a jump a trend in etching. None has been checked against a measurement. RPBE, rev-vdW-DF2 and HSE06 are single points on the r²SCAN+rVV10 structures and lattice, and of those only rev-vdW-DF2 has dispersion. The cell keeps the untreated lattice, so a modified layer can be strained. Energies have no zero-point, thermal or spin–orbit terms, and none is a barrier."], "members": [{"member": "3.3 per nm², or 1/2 for each (1×1) cell of the unreconstructed face", "note": "Bonds cut: 2 Ge–Ge, 1 Ge–Si, 1 Ge–H and 4 Si–F. It had none of its 4 ligands, and took 4 from other atoms. With the rest in its lowest known form it would be 7.41 eV in r²SCAN+rVV10.", "r²SCAN+rVV10": 9.24, "RPBE": 8.04, "rev-vdW-DF2": 8.73, "HSE06": 9.02}, {"member": "4.9 per nm², or 3/4 for each (1×1) cell of the unreconstructed face", "note": "Bonds cut: 1 Ge–Ge, 3 Ge–Si and 4 Si–F. It had none of its 4 ligands, and took 4 from other atoms.", "r²SCAN+rVV10": 6.95, "RPBE": 6.02, "rev-vdW-DF2": 6.77, "HSE06": 6.64}, {"member": "6.5 per nm², or 1 for each (1×1) cell of the unreconstructed face", "note": "Bonds cut: 1 Ge–Ge, 3 Ge–Si and 4 Si–F. It had none of its 4 ligands, and took 4 from other atoms.", "r²SCAN+rVV10": 6.93, "RPBE": 5.91, "rev-vdW-DF2": 6.73, "HSE06": 6.58}], "agreement": {"margin": 0.03, "all methods": {"on_each_member's_sign": {"agree": 3, "disagree": 0}, "on_each_pair's_order": {"agree": 2, "disagree": 0, "too_close_to_tell": 1}}, "RPBE against r²SCAN+rVV10": {"on_each_member's_sign": {"agree": 3, "disagree": 0}, "on_each_pair's_order": {"agree": 2, "disagree": 0, "too_close_to_tell": 1}, "mean_difference": -1.05, "mean_absolute_difference_as_percent_of_the_mean_size": 13.6, "mean_absolute_difference_in_changes_between_members_as_percent_of_their_mean_size": 11.7}, "rev-vdW-DF2 against r²SCAN+rVV10": {"on_each_member's_sign": {"agree": 3, "disagree": 0}, "on_each_pair's_order": {"agree": 2, "disagree": 0, "too_close_to_tell": 1}, "mean_difference": -0.297, "mean_absolute_difference_as_percent_of_the_mean_size": 3.8, "mean_absolute_difference_in_changes_between_members_as_percent_of_their_mean_size": 14.3}, "HSE06 against r²SCAN+rVV10": {"on_each_member's_sign": {"agree": 3, "disagree": 0}, "on_each_pair's_order": {"agree": 2, "disagree": 0, "too_close_to_tell": 1}, "mean_difference": -0.293, "mean_absolute_difference_as_percent_of_the_mean_size": 3.8, "mean_absolute_difference_in_changes_between_members_as_percent_of_their_mean_size": 5.6}}}, {"quantity": "the energy to take off SiF₃(g), in eV", "methods_and_checks": ["r²SCAN+rVV10. Each value is one local removal from the lowest structure that a search found, with ligands from within 5 Å. What stays behind was only relaxed, so a value is an upper bound, and can jump by several eV between members with the atom that was within reach and how well its hole heals. All the methods share those structures, so their agreement doesn't make such a jump a trend in etching. None has been checked against a measurement. RPBE, rev-vdW-DF2 and HSE06 are single points on the r²SCAN+rVV10 structures and lattice, and of those only rev-vdW-DF2 has dispersion. The cell keeps the untreated lattice, so a modified layer can be strained. Energies have no zero-point, thermal or spin–orbit terms, and none is a barrier."], "members": [{"member": "4.9 per nm², or 3/4 for each (1×1) cell of the unreconstructed face", "note": "Bonds cut: 1 Ge–Si. It had 3 of its 3 ligands already.", "r²SCAN+rVV10": 3.05, "RPBE": 2.51, "rev-vdW-DF2": 2.93, "HSE06": 2.89}, {"member": "6.5 per nm², or 1 for each (1×1) cell of the unreconstructed face", "note": "Bonds cut: 1 Ge–Si. It had 3 of its 3 ligands already.", "r²SCAN+rVV10": 3.06, "RPBE": 2.42, "rev-vdW-DF2": 2.93, "HSE06": 2.84}], "agreement": {"margin": 0.03, "all methods": {"on_each_member's_sign": {"agree": 2, "disagree": 0}, "on_each_pair's_order": {"agree": 0, "disagree": 0, "too_close_to_tell": 1}}, "RPBE against r²SCAN+rVV10": {"on_each_member's_sign": {"agree": 2, "disagree": 0}, "on_each_pair's_order": {"agree": 0, "disagree": 0, "too_close_to_tell": 1}, "mean_difference": -0.59, "mean_absolute_difference_as_percent_of_the_mean_size": 19.3, "mean_absolute_difference_in_changes_between_members_as_percent_of_their_mean_size": null}, "rev-vdW-DF2 against r²SCAN+rVV10": {"on_each_member's_sign": {"agree": 2, "disagree": 0}, "on_each_pair's_order": {"agree": 0, "disagree": 0, "too_close_to_tell": 1}, "mean_difference": -0.125, "mean_absolute_difference_as_percent_of_the_mean_size": 4.1, "mean_absolute_difference_in_changes_between_members_as_percent_of_their_mean_size": null}, "HSE06 against r²SCAN+rVV10": {"on_each_member's_sign": {"agree": 2, "disagree": 0}, "on_each_pair's_order": {"agree": 0, "disagree": 0, "too_close_to_tell": 1}, "mean_difference": -0.19, "mean_absolute_difference_as_percent_of_the_mean_size": 6.2, "mean_absolute_difference_in_changes_between_members_as_percent_of_their_mean_size": null}}}, {"quantity": "the energy to take off SiF₄(g), in eV", "methods_and_checks": ["r²SCAN+rVV10. Each value is one local removal from the lowest structure that a search found, with ligands from within 5 Å. What stays behind was only relaxed, so a value is an upper bound, and can jump by several eV between members with the atom that was within reach and how well its hole heals. All the methods share those structures, so their agreement doesn't make such a jump a trend in etching. None has been checked against a measurement. RPBE, rev-vdW-DF2 and HSE06 are single points on the r²SCAN+rVV10 structures and lattice, and of those only rev-vdW-DF2 has dispersion. The cell keeps the untreated lattice, so a modified layer can be strained. Energies have no zero-point, thermal or spin–orbit terms, and none is a barrier."], "members": [{"member": "4.9 per nm², or 3/4 for each (1×1) cell of the unreconstructed face", "note": "Bonds cut: 1 Ge–Si and 1 Si–F. It had 3 of its 4 ligands, and took 1 from other atoms.", "r²SCAN+rVV10": 1.85, "RPBE": 1.19, "rev-vdW-DF2": 1.56, "HSE06": 1.62}, {"member": "6.5 per nm², or 1 for each (1×1) cell of the unreconstructed face", "note": "Bonds cut: 1 Si–F and 1 Ge–Si. It had 3 of its 4 ligands, and took 1 from other atoms. With the rest in its lowest known form it would be 2.13 eV in r²SCAN+rVV10.", "r²SCAN+rVV10": 2.27, "RPBE": 1.48, "rev-vdW-DF2": 1.92, "HSE06": 2.0}], "agreement": {"margin": 0.03, "all methods": {"on_each_member's_sign": {"agree": 2, "disagree": 0}, "on_each_pair's_order": {"agree": 1, "disagree": 0}}, "RPBE against r²SCAN+rVV10": {"on_each_member's_sign": {"agree": 2, "disagree": 0}, "on_each_pair's_order": {"agree": 1, "disagree": 0}, "mean_difference": -0.725, "mean_absolute_difference_as_percent_of_the_mean_size": 35.2, "mean_absolute_difference_in_changes_between_members_as_percent_of_their_mean_size": 31.0}, "rev-vdW-DF2 against r²SCAN+rVV10": {"on_each_member's_sign": {"agree": 2, "disagree": 0}, "on_each_pair's_order": {"agree": 1, "disagree": 0}, "mean_difference": -0.32, "mean_absolute_difference_as_percent_of_the_mean_size": 15.5, "mean_absolute_difference_in_changes_between_members_as_percent_of_their_mean_size": 14.3}, "HSE06 against r²SCAN+rVV10": {"on_each_member's_sign": {"agree": 2, "disagree": 0}, "on_each_pair's_order": {"agree": 1, "disagree": 0}, "mean_difference": -0.25, "mean_absolute_difference_as_percent_of_the_mean_size": 12.1, "mean_absolute_difference_in_changes_between_members_as_percent_of_their_mean_size": 9.5}}}]}